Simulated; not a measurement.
{"material": "amorphous Al₆₃Si₃₇ oxynitride with 22% N", "family": "amorphous high-κ oxides", "design": {"base": "Al", "second": "Si", "second_percent": 37, "third": null, "third_percent": 0, "fourth": null, "fourth_percent": 0, "nitrogen": 22}, "nominal_atomic_percent": {"Al": 25.02, "N": 13.26, "O": 47.02, "Si": 14.69}, "method": "One cell of this glass, which learned potentials quenched from the melt and DFT then relaxed. One cell's values scatter about the glass's. Springs kept the hot anions from pairing. So fast a quench leaves more disorder than a real glass has, and the composition may really crystallise or unmix. VASP then calculated the cells in r²SCAN+rVV10 at one k-point, without spin. A cell counts as relaxed if no force is over 0.15 eV/Å. A learned potential proposes how the ions follow a strain or a field, and directions in which it slides are pinned. That can leave one cell's modulus a fifth too high. The moduli are Voigt's averages, an upper bound. Neighbours are counted within 1.32 times the cation's usual distance to its three nearest anions, and their means are over the cations. The mean bond length averages each kind of bond's median. The formation energy is from the elements' crystals and molecules, whose runs had their own cutoff and k-meshes, with no correction. The electrons' responses are plain r²SCAN's. The spectrum is of independent electrons on a finer mesh, with the empty bands raised by HSE06's shift. Tauc's line is fitted where α is 30,000 to 200,000 per cm, and no gap is given where it ends well below the cells' lowest transitions. The index is at 633 nm, from ε∞ in a finite field, with that spectrum's dispersion.", "check_against_measurements": {"summary": "Against measurements on dense films and bulk glasses of oxides and oxynitrides, this method's mean error, and its root-mean-square error in a change, were: density 1% low and 5% (45 cases); Young's modulus 18% low and 21% (29 cases); index 1% high and 3% (34 cases); dielectric constant κ 3% low and 37% (76 cases); Tauc gap 13% low and 23% (31 cases, and 1 with no value). Over amorphous materials of all sorts, they were 1% high and 2% for 50 bond lengths, and 1% high and 13% for 53 coordination numbers. No formation energy or thermal conductivity was compared.", "properties": {"density": {"bar": "met", "least_change_taken_as_resolved": "12%"}, "Young's modulus": {"bar": "missed, with an error in a change of 21% (23% among films), against a bar of 11% and 64% for predicting no change", "least_change_taken_as_resolved": "26%"}, "refractive index": {"bar": "missed, with an error in a change of 4.1% among films, against a bar of 3.5% and 19% for predicting no change", "least_change_taken_as_resolved": "7%"}, "dielectric constant κ": {"bar": "missed, with an error in a change of 37% (45% among films), against a bar of 15% and 90% for predicting no change", "least_change_taken_as_resolved": "57%"}, "Tauc gap": {"bar": "missed, with an error in a change of 23%, against a bar of 9% and 39% for predicting no change", "least_change_taken_as_resolved": "26%"}, "mean bond length": {"bar": "missed, with an error in a change of 2.7% among films, against a bar of 2% and 22% for predicting no change", "least_change_taken_as_resolved": "4%"}, "mean coordination number": {"bar": "missed, with an error in a change of 13% (15% among films), against a bar of 10% and 69% for predicting no change", "least_change_taken_as_resolved": "17%"}}}, "atoms_in_the_cell": {"Al": 25, "N": 13, "O": 48, "Si": 15}, "density_g_per_cm3": 2.966, "youngs_modulus_gpa": 152.909, "mean_coordination": 4.25, "mean_bond_length_angstrom": 1.77, "formation_energy_ev_per_atom": -2.672, "static_dielectric_constant": 8.109, "refractive_index": 1.72, "tauc_gap_ev": 5.306, "bulk_modulus_gpa": 110.337, "shear_modulus_gpa": 60.247, "electronic_dielectric_constant": 2.905, "hse06_gap_between_levels_at_gamma_ev": 4.415, "failures": [], "structure_from_the_learned_potential": {"cubic_cell_side_angstrom": 10.487, "positions_angstrom": {"Al": [[9.822, 1.74, 1.266], [7.48, 0.833, 9.819], [0.135, 8.576, 6.026], [0.653, 9.386, 3.215], [8.363, 9.586, 5.122], [7.987, 4.607, 1.496], [0.108, 5.68, 6.658], [8.906, 6.615, 9.521], [2.448, 6.012, 1.668], [8.009, 8.85, 8.113], [3.689, 4.455, 9.192], [1.728, 10.301, 8.271], [2.115, 0.397, 0.328], [5.844, 8.756, 4.224], [2.306, 0.559, 5.526], [8.771, 3.548, 9.601], [6.217, 3.148, 8.037], [8.3, 1.421, 6.974], [2.748, 7.991, 6.538], [6.37, 3.163, 4.979], [10.152, 6.842, 1.975], [0.842, 5.399, 9.707], [3.742, 2.122, 3.854], [8.334, 9.827, 2.134], [1.946, 6.524, 4.459]], "N": [[0.765, 3.962, 6.635], [4.762, 6.007, 9.204], [1.671, 1.747, 8.031], [4.826, 9.052, 2.713], [1.128, 7.07, 6.032], [8.96, 0.803, 5.448], [10.353, 3.093, 4.135], [9.962, 8.805, 1.716], [9.038, 0.429, 0.273], [4.648, 8.627, 10.385], [3.304, 0.392, 9.33], [3.94, 0.801, 6.703], [1.533, 9.666, 6.593]], "O": [[8.135, 5.151, 10.265], [5.76, 6.805, 6.718], [3.511, 6.547, 5.437], [6.195, 7.102, 1.522], [3.964, 5.855, 2.471], [2.208, 5.124, 8.708], [7.287, 2.563, 9.345], [0.91, 9.885, 9.875], [0.836, 0.538, 4.079], [9.959, 8.841, 4.409], [8.863, 3.137, 0.955], [5.777, 0.651, 10.06], [8.889, 8.648, 6.621], [2.206, 8.61, 3.828], [3.389, 0.366, 4.049], [2.419, 2.373, 5.129], [4.233, 8.851, 5.683], [9.402, 2.398, 7.958], [7.329, 7.252, 8.67], [1.542, 4.603, 1.057], [1.154, 1.878, 0.848], [5.32, 4.516, 5.416], [6.826, 2.37, 6.594], [10.264, 6.43, 0.28], [7.865, 0.124, 8.197], [10.054, 6.04, 8.314], [1.909, 4.794, 4.288], [9.444, 5.526, 5.301], [3.374, 3.234, 10.431], [7.812, 3.688, 4.176], [2.977, 2.74, 2.46], [6.435, 9.793, 5.652], [1.221, 6.689, 2.749], [6.403, 4.715, 2.199], [9.19, 8.49, 9.475], [2.3, 10.004, 1.807], [9.212, 0.948, 2.772], [5.797, 6.791, 4.099], [2.583, 6.913, 0.194], [9.15, 5.414, 2.669], [0.092, 3.752, 9.405], [5.472, 9.518, 8.031], [7.528, 9.144, 3.597], [6.788, 4.759, 7.974], [3.045, 8.056, 8.299], [7.013, 9.457, 1.034], [5.404, 2.153, 4.041], [4.409, 3.045, 8.193]], "Si": [[4.809, 10.029, 9.46], [5.023, 10.005, 6.528], [9.201, 4.446, 4.159], [1.288, 3.568, 5.074], [6.12, 6.193, 8.197], [9.912, 1.422, 4.239], [3.292, 9.576, 3.054], [9.918, 9.475, 0.076], [0.492, 2.965, 7.939], [5.057, 6.068, 5.457], [3.399, 1.681, 8.054], [5.649, 8.618, 1.28], [2.295, 3.162, 1.113], [5.555, 6.018, 2.534], [3.728, 7.341, 9.605]]}}, "structure_relaxed_by_dft": {"cubic_cell_side_angstrom": 10.463, "positions_angstrom": {"Al": [[9.806, 1.75, 1.267], [7.457, 0.828, 9.816], [0.132, 8.552, 6.014], [0.66, 9.367, 3.198], [8.343, 9.561, 5.109], [7.951, 4.593, 1.488], [0.098, 5.677, 6.642], [8.877, 6.607, 9.501], [2.424, 6.007, 1.668], [7.973, 8.83, 8.092], [3.678, 4.444, 9.163], [1.717, 10.277, 8.245], [2.119, 0.386, 0.328], [5.824, 8.731, 4.229], [2.289, 0.555, 5.501], [8.746, 3.548, 9.575], [6.204, 3.135, 8.032], [8.273, 1.418, 6.962], [2.742, 7.974, 6.513], [6.355, 3.135, 4.975], [10.105, 6.84, 1.977], [0.834, 5.395, 9.685], [3.744, 2.112, 3.851], [8.316, 9.817, 2.136], [1.942, 6.523, 4.444]], "N": [[0.771, 3.964, 6.611], [4.758, 5.98, 9.192], [1.661, 1.745, 8.009], [4.824, 9.028, 2.705], [1.13, 7.051, 6.023], [8.945, 0.802, 5.441], [10.339, 3.097, 4.107], [9.939, 8.791, 1.712], [9.031, 0.437, 0.268], [4.641, 8.597, 10.362], [3.287, 0.384, 9.305], [3.931, 0.799, 6.683], [1.534, 9.643, 6.568]], "O": [[8.099, 5.15, 10.242], [5.75, 6.777, 6.701], [3.503, 6.537, 5.428], [6.207, 7.082, 1.523], [3.946, 5.864, 2.459], [2.201, 5.124, 8.688], [7.267, 2.558, 9.34], [0.912, 9.852, 9.85], [0.845, 0.538, 4.083], [9.942, 8.824, 4.394], [8.846, 3.142, 0.961], [5.752, 0.657, 10.035], [8.864, 8.621, 6.606], [2.21, 8.574, 3.834], [3.382, 0.363, 4.038], [2.42, 2.369, 5.116], [4.245, 8.833, 5.649], [9.365, 2.42, 7.926], [7.307, 7.234, 8.649], [1.528, 4.59, 1.066], [1.156, 1.867, 0.85], [5.29, 4.484, 5.394], [6.792, 2.35, 6.586], [10.235, 6.423, 0.284], [7.853, 0.131, 8.186], [10.024, 6.026, 8.296], [1.927, 4.793, 4.262], [9.41, 5.523, 5.29], [3.357, 3.221, 10.398], [7.789, 3.671, 4.177], [2.983, 2.723, 2.455], [6.442, 9.773, 5.649], [1.196, 6.681, 2.747], [6.367, 4.681, 2.192], [9.151, 8.474, 9.459], [2.278, 9.965, 1.813], [9.201, 0.941, 2.766], [5.788, 6.766, 4.088], [2.563, 6.9, 0.189], [9.108, 5.411, 2.66], [0.093, 3.747, 9.388], [5.469, 9.49, 8.014], [7.508, 9.119, 3.587], [6.796, 4.738, 7.943], [3.059, 8.037, 8.266], [7.006, 9.45, 1.023], [5.412, 2.112, 4.022], [4.4, 3.04, 8.171]], "Si": [[4.792, 10.002, 9.439], [5.023, 9.989, 6.513], [9.174, 4.442, 4.146], [1.295, 3.573, 5.053], [6.112, 6.166, 8.182], [9.894, 1.426, 4.233], [3.293, 9.542, 3.051], [9.896, 9.453, 0.075], [0.489, 2.967, 7.914], [5.042, 6.042, 5.442], [3.389, 1.678, 8.032], [5.649, 8.596, 1.274], [2.288, 3.151, 1.116], [5.542, 6.001, 2.526], [3.722, 7.316, 9.578]]}}, "run_times": ["melt and quench on the learned potential PET-MAD-S 1.6 (with VASP's single points, to correct its pressure), 6 runs (98 to 103 atoms): 5,021 to 9,996 s each on 4 vCPUs (AMD EPYC).", "r²SCAN+rVV10 relaxation in VASP, 6 runs (98 to 103 atoms): 183 to 346 s each on 16 vCPUs (AMD EPYC, Intel Xeon).", "r²SCAN response to a field in VASP, 4 runs (98 to 103 atoms): 416 to 897 s each on 16 vCPUs (AMD EPYC, Intel Xeon).", "r²SCAN+rVV10 force constants in VASP, 4 runs (98 to 103 atoms): 334 to 507 s each on 16 vCPUs (AMD EPYC, Intel Xeon).", "r²SCAN+rVV10 elastic constants in VASP, 6 runs (98 to 103 atoms): 583 to 1,177 s each on 16 vCPUs (AMD EPYC, Intel Xeon).", "HSE06 levels in VASP, 4 runs (98 to 103 atoms): 84 to 141 s each on 16 vCPUs (AMD EPYC, Intel Xeon).", "r²SCAN optical spectrum in VASP, 4 runs (98 to 103 atoms): 272 to 474 s each on 16 vCPUs (AMD EPYC, Intel Xeon)."]}